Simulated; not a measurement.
{"formula": "Nb4C2PS", "space_group": "P-6m2", "property": "orbital make-up of the electronic states", "method": {"name": "r²SCAN, with Löwdin's projections of the states", "program": "our DFT code", "known_error": "In our tests on 61 crystals, our DFT code and VASP agreed within 0.05 eV on a centre and 1 point on a share nine times in ten, but another choice of orbitals often changes a share by 10 to 60% of itself, and typically moves a centre by 0.1 eV, or by 0.3 for an early metal's d and 0.7 for a metal's p."}, "notes": ["Our DFT code projects the states on free atoms' orbitals, made orthogonal by Löwdin's method, and our own script averages over energy, so counts and shares are approximate.", "A shell's centre is the mean energy of the middle 80% of its filled states, over all its element's atoms, and its marks are the means around their 10% and 90% points. Its count includes its share of the bonds, so a formally empty shell has one too.", "Energies are from the Fermi level, and states are counted down to −17 eV. A shell may have gaps between its marks, so its centre is a mean and needn't be a level. Weight in a distant band can pull a mark far out, and the centre too.", "Densities of states are of both spins, and are converged to about 5%, except beside narrow peaks and in dips. Those at the Fermi level are averaged over about 0.1 eV, so beside a steep edge they take in its tail.", "The rest of the states lies in shells that aren't named, such as most elements' outer s, or in no orbital, as between the atoms. Most metals' empty p shells aren't projected on, so their neighbours' counts and shares take in part of that weight."], "structure": {"cell": {"a": 3.319, "c": 11.522}, "sites": [["Nb", "2g", 0, 0, 0.3437], ["Nb", "2h", "1/3", "2/3", 0.15], ["C", "2i", "2/3", "1/3", 0.2504], ["P", "1a", 0, 0, 0], ["S", "1d", "1/3", "2/3", 0.5]], "relaxed_in": "r²SCAN", "starting_structure": "a calculated one from the Open Quantum Materials Database"}, "values": {"filled_shells": {"Nb 4d": {"electrons_per_atom": 4.1, "centre_eV": -4.03, "lower_mark_eV": null, "upper_mark_eV": -0.9}, "C 2p": {"electrons_per_atom": 3.2, "centre_eV": -4.87, "lower_mark_eV": -6.4, "upper_mark_eV": -3.3}, "P 3p": {"electrons_per_atom": 3.6, "centre_eV": -4.19, "lower_mark_eV": -6.4, "upper_mark_eV": -1.9}, "S 3p": {"electrons_per_atom": 4.5, "centre_eV": -5.7, "lower_mark_eV": -7.5, "upper_mark_eV": -3.3}}, "states_at_the_fermi_level_per_eV_per_atom": 0.37, "mean_states_per_eV_per_atom_in_ranges_from_the_fermi_level": {"−1.5 to 0 eV": 0.27, "−0.3 to 0 eV": 0.33, "0 to 0.3 eV": 0.44, "0 to 1.5 eV": 0.63}, "shares_at_the_fermi_level_percent": {"Nb 4d": 81, "C 2p": 5, "S 3p": 5, "P 3p": 4, "the rest": 5}, "states_at_the_fermi_level_per_eV_per_atom_of_its_element": {"Nb 4d": 0.6, "C 2p": 0.076, "P 3p": 0.13, "S 3p": 0.15}}, "ground_state": {"method": "r²SCAN", "program": "our DFT code", "energy_above_hull_meV_per_atom": 30, "magnetic_order": "none"}, "notes_on_the_results": {"notes": ["Part of Nb 4d lies far down, among the s bands, which pull its lower mark down to −9.4 eV, so that isn't given as a value.", "Within 1.5 eV of the Fermi level the density of states, per eV and atom and averaged over about 0.1 eV, is highest (0.92) at the upper end of that range. Within 1.5 eV of the Fermi level it is lowest (0.17) at −1.40 eV."]}, "run_times": {"this_property": ["Our DFT code, r²SCAN single point with density of states (8 atoms, 432 k-points, 3,174-point k-mesh for the density of states): 48 s on 4 vCPUs (AMD EPYC)."]}}